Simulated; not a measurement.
{"material": "amorphous SiO₂/largely crystalline HfO₂ with an oxide layer of 75% Ga and 25% Be", "family": "dipole layers between amorphous silica and largely crystalline hafnia", "design": {"dopant": "Be", "codopant": "Ga", "share": 75}, "added_cations_1e14_per_cm2": {"Be": 1.81, "Ga": 5.44}, "method": "Learned potentials made this structure. NEP89 quenched the two films, and PET-MAD relaxed them, and then, with every mass set to 25 u, melted the middle of the stack at 5000 K, held it at 3200 K for 4.5 ps, cooled it to 1400 K in 9 ps and then to 100 K, and relaxed it. r²SCAN at 500 eV (PAW, Γ point, dipole correction) then relaxed it for up to 12 steps, towards 0.12 eV/Å. Atoms tagged 0 stayed where the potentials put them, and those tagged 2 moved as one body. The undoped stacks' and crystalline oxides' values were calculated beforehand in the DFT code, with the same PAW files. A threshold shift is the vacuum step of a blank, which is the same stack with a layer of HfO₂, less this stack's.", "check_against_measurements": "This method missed its check: for six elements, differences between mean shifts were 0.32 V off, where 0.25 was allowed and predicting no change gives 0.44. That supports a large change's direction, and not its size. The other quantities are unchecked. No measured shift was compared for Be. No measured shift was compared for Ga.", "limits": "There is no silicon channel, gate metal or fixed charge, and the layer was put at the interface by hand. The potentials have no explicit long-range electrostatics. PET-MAD's energies favour large dipoles more than r²SCAN's do, so it probably exaggerates differences between layers. The slab's free faces can set its gap. The melt's height is fixed by an assumed volume for each oxide, which the added thickness mostly repeats.", "note": "This is one small glass. Its step scatters from glass to glass by 0.6 to 1.2 V, depending on the layer, so only the mean of many is a prediction. A state's shares are as the DFT code divides it among the atoms, and another division would give other shares.", "zero_of_the_shifts": "The blank only adds HfO₂ to HfO₂, which should shift nothing, yet its vacuum step lies 0.26 ± 0.05 V from that of the stack with no layer, for an unknown cause. So the zero of these shifts is unsure by about that much, and those from the blank were mostly more negative than the measured ones.", "threshold_shift_of_all_cells_V": {"mean": 0.163, "standard_error": 0.08, "cells": 128, "mean_from_the_stack_with_no_layer": 0.428}, "r2SCAN": {"vacuum_step_hafnia_less_silica_eV": -0.988, "slab_gap_eV": 4.171, "highest_filled_state_shares": {"O": 0.95, "Si": 0.0, "Hf": 0.04, "Ga": 0.0, "Be": 0.0}, "lowest_empty_state_shares": {"O": 0.58, "Si": 0.06, "Hf": 0.1, "Ga": 0.25, "Be": 0.01}, "threshold_shift_V": -0.601, "largest_force_left_eV_per_angstrom": 0.081, "dopants": {"Be": {"effective_coordination_number": 3.67, "oxygen_bond_angstrom": 1.636, "share_of_its_oxygens_on_Si": 0.14, "share_of_its_oxygens_on_Hf": 0.86}, "Ga": {"effective_coordination_number": 4.42, "oxygen_bond_angstrom": 1.894, "share_of_its_oxygens_on_Si": 0.46, "share_of_its_oxygens_on_Hf": 0.65}}, "Si_O_Si_bridges": 41, "oxygens_on_one_Si": 14, "O_O_bonds": 0}, "structure_from_the_learned_potentials": {"cell_angstrom": [10.5, 10.5, 28.0], "elements": "O Si O O Si O O O O O O O Si Si O O Si Si O O Si O O O O O O Si Si O Si Si O Si Si Si O Si O O O Si Si O O O O O Si Si O O Si Si O O O O O O Si O O O O Si O O O O Si O O O O Hf O O Hf O O O O O O O Hf O O O O O O Hf O O O O Hf O O O Hf Hf O O Hf Hf O O O O O O O O Hf O Hf O Hf Hf O Hf O Hf O Hf O Hf Hf O Hf O O Hf O Hf Hf O O Hf O Hf O O O O Ga Ga O O Ga O Ga O O O Be Be O Ga Ga", "tags": "1110101000100111000001001001111110110001010111110001001000010100101100101222221122111122212121221122121111222111111212221222212121112121222112111111111111111111111", "positions_angstrom": [[4.273, 5.005, 10.349], [0.839, 9.002, 10.699], [0.888, 3.02, 11.841], [10.174, 3.996, 5.11], [5.793, 4.275, 14.108], [6.128, 1.006, 5.588], [2.662, 2.682, 9.697], [4.032, 7.667, 8.211], [0.287, 7.834, 7.426], [8.171, 8.088, 7.775], [1.041, 2.387, 17.318], [9.475, 1.37, 5.501], [5.433, 10.312, 6.482], [3.116, 4.204, 9.439], [10.054, 8.627, 9.748], [5.294, 1.579, 9.754], [9.619, 8.668, 8.176], [2.504, 10.096, 6.744], [2.319, 4.42, 5.488], [2.261, 8.677, 5.942], [0.765, 8.012, 5.881], [7.082, 6.845, 9.886], [1.303, 0.606, 6.371], [10.314, 9.224, 5.271], [7.946, 1.573, 14.708], [5.412, 8.695, 6.165], [7.575, 3.194, 5.412], [4.538, 5.815, 11.747], [4.721, 0.584, 10.91], [5.437, 4.831, 12.662], [6.908, 7.64, 11.264], [7.487, 0.239, 11.231], [10.033, 4.009, 9.726], [4.936, 7.294, 6.907], [6.386, 1.723, 15.214], [0.596, 4.362, 10.882], [6.409, 2.52, 7.714], [6.594, 1.3, 8.775], [6.242, 6.45, 7.354], [1.83, 5.046, 10.063], [8.523, 5.543, 8.334], [9.059, 0.762, 13.793], [10.264, 0.127, 6.155], [7.804, 0.988, 9.794], [0.138, 5.461, 11.98], [8.625, 0.78, 12.229], [5.363, 7.227, 11.623], [7.412, 9.151, 10.937], [9.132, 2.937, 5.818], [0.816, 5.0, 5.742], [6.099, 10.469, 7.965], [0.96, 0.082, 10.856], [6.217, 2.586, 6.089], [9.75, 4.507, 8.208], [2.208, 8.192, 10.237], [9.269, 3.171, 7.422], [0.504, 5.069, 7.34], [4.152, 6.164, 6.031], [0.719, 6.55, 5.178], [4.425, 9.616, 10.173], [3.755, 4.588, 6.261], [3.23, 6.174, 12.7], [2.544, 9.824, 8.336], [3.454, 4.271, 7.825], [0.552, 8.204, 12.165], [7.463, 6.754, 8.347], [6.59, 2.846, 16.472], [4.757, 4.799, 15.277], [3.888, 0.28, 6.341], [4.923, 3.544, 5.763], [3.385, 8.784, 9.252], [9.679, 10.195, 7.618], [9.044, 2.531, 17.184], [2.757, 2.399, 20.87], [0.031, 2.39, 21.065], [4.161, 7.64, 21.36], [2.789, 0.642, 22.821], [8.041, 0.642, 22.821], [9.408, 7.888, 13.51], [3.906, 7.627, 19.235], [0.025, 5.887, 21.069], [8.035, 4.141, 22.836], [6.39, 7.287, 15.719], [3.231, 6.986, 16.68], [4.032, 2.187, 17.333], [2.108, 3.954, 14.342], [9.408, 4.137, 21.36], [2.785, 4.139, 22.831], [0.35, 0.635, 22.88], [1.418, 7.553, 18.967], [2.749, 5.884, 20.873], [6.517, 3.901, 18.854], [7.998, 5.885, 20.875], [7.371, 5.869, 18.78], [8.008, 2.401, 20.875], [0.032, 9.385, 21.061], [4.136, 9.481, 17.352], [2.882, 4.579, 17.019], [1.499, 2.39, 22.452], [8.038, 7.638, 22.826], [0.298, 6.11, 16.966], [5.597, 7.645, 22.89], [5.099, 7.689, 17.095], [10.46, 4.149, 17.664], [5.687, 2.65, 14.08], [9.088, 4.179, 19.19], [4.161, 4.141, 21.36], [6.75, 2.393, 22.457], [5.278, 9.39, 21.068], [6.635, 7.912, 18.524], [1.341, 4.309, 19.051], [9.03, 6.792, 15.065], [1.172, 9.413, 17.263], [3.894, 4.098, 19.235], [1.432, 0.629, 19.087], [0.347, 7.638, 22.885], [4.947, 3.994, 17.374], [5.601, 0.641, 22.883], [9.413, 7.636, 21.357], [5.594, 4.141, 22.889], [7.906, 9.389, 18.784], [4.167, 0.643, 21.356], [2.786, 7.638, 22.828], [6.745, 5.89, 22.46], [5.282, 2.394, 21.067], [7.768, 2.37, 18.766], [5.274, 5.893, 21.074], [2.64, 9.331, 18.756], [2.756, 9.388, 20.872], [2.684, 5.972, 18.672], [0.076, 0.579, 17.66], [8.074, 5.356, 16.975], [1.498, 9.385, 22.452], [9.226, 9.389, 17.323], [8.008, 9.388, 20.873], [2.554, 2.436, 18.767], [0.344, 4.137, 22.886], [9.418, 0.637, 21.355], [6.748, 9.39, 22.454], [3.912, 0.642, 19.275], [5.709, 0.445, 15.813], [1.494, 5.885, 22.456], [9.085, 7.528, 19.146], [2.811, 5.524, 15.246], [10.439, 1.524, 14.094], [5.426, 5.865, 17.947], [7.27, 4.782, 14.595], [9.193, 0.717, 19.212], [0.584, 3.195, 13.898], [4.993, 0.588, 17.583], [7.916, 7.24, 12.465], [1.026, 6.582, 14.409], [1.945, 1.621, 11.012], [10.038, 4.229, 15.281], [10.485, 7.849, 17.8], [9.144, 9.69, 14.172], [6.031, 0.495, 11.894], [3.479, 1.053, 11.782], [10.331, 5.946, 15.39], [7.574, 6.308, 15.572], [6.7, 0.605, 18.461], [8.259, 3.754, 15.83], [1.468, 6.563, 12.572]]}, "structure_after_r2SCAN": {"cell_angstrom": [10.5, 10.5, 28.0], "elements": "O Si O O Si O O O O O O O Si Si O O Si Si O O Si O O O O O O Si Si O Si Si O Si Si Si O Si O O O Si Si O O O O O Si Si O O Si Si O O O O O O Si O O O O Si O O O O Si O O O O Hf O O Hf O O O O O O O Hf O O O O O O Hf O O O O Hf O O O Hf Hf O O Hf Hf O O O O O O O O Hf O Hf O Hf Hf O Hf O Hf O Hf O Hf Hf O Hf O O Hf O Hf Hf O O Hf O Hf O O O O Ga Ga O O Ga O Ga O O O Be Be O Ga Ga", "tags": "1110101000100111000001001001111110110001010111110001001000010100101100101222221122111122212121221122121111222111111212221222212121112121222112111111111111111111111", "positions_angstrom": [[4.351, 4.898, 10.245], [0.898, 8.919, 10.673], [0.895, 2.922, 11.761], [10.174, 3.996, 5.11], [6.07, 3.99, 13.806], [6.128, 1.006, 5.588], [2.684, 2.6, 9.618], [4.032, 7.667, 8.211], [0.287, 7.834, 7.426], [8.171, 8.088, 7.775], [1.307, 1.922, 16.966], [9.475, 1.37, 5.501], [5.433, 10.312, 6.482], [3.142, 4.126, 9.417], [10.073, 8.595, 9.749], [5.335, 1.576, 9.79], [9.619, 8.668, 8.176], [2.504, 10.096, 6.744], [2.319, 4.42, 5.488], [2.261, 8.677, 5.942], [0.765, 8.012, 5.881], [7.002, 6.715, 9.854], [1.303, 0.606, 6.371], [10.314, 9.224, 5.271], [8.19, 1.327, 14.4], [5.412, 8.695, 6.165], [7.575, 3.194, 5.412], [4.674, 5.658, 11.644], [4.784, 0.549, 10.928], [5.701, 4.684, 12.416], [6.862, 7.562, 11.194], [7.553, 0.092, 11.113], [10.043, 3.998, 9.711], [4.936, 7.294, 6.907], [6.583, 1.401, 14.829], [0.6, 4.306, 10.875], [6.409, 2.52, 7.714], [6.594, 1.3, 8.775], [6.242, 6.45, 7.354], [1.885, 4.963, 10.11], [8.523, 5.543, 8.334], [9.296, 0.415, 13.58], [10.264, 0.127, 6.155], [7.836, 0.939, 9.732], [0.158, 5.456, 11.929], [8.821, 0.436, 12.031], [5.331, 7.16, 11.591], [7.366, 9.031, 10.749], [9.132, 2.937, 5.818], [0.816, 5.0, 5.742], [6.099, 10.469, 7.965], [1.069, -0.012, 10.835], [6.217, 2.586, 6.089], [9.75, 4.507, 8.208], [2.248, 8.107, 10.181], [9.269, 3.171, 7.422], [0.504, 5.069, 7.34], [4.152, 6.164, 6.031], [0.719, 6.55, 5.178], [4.431, 9.606, 10.17], [3.755, 4.588, 6.261], [3.371, 5.872, 12.631], [2.544, 9.824, 8.336], [3.454, 4.271, 7.825], [0.68, 8.071, 12.117], [7.463, 6.754, 8.347], [6.8, 2.467, 16.112], [5.039, 4.448, 14.986], [3.888, 0.28, 6.341], [4.923, 3.544, 5.763], [3.401, 8.782, 9.237], [9.679, 10.195, 7.618], [9.291, 2.09, 16.831], [3.041, 1.913, 20.515], [0.315, 1.905, 20.709], [4.445, 7.154, 21.005], [3.073, 0.156, 22.466], [8.324, 0.156, 22.466], [9.491, 7.567, 13.301], [4.199, 7.157, 18.885], [0.309, 5.401, 20.714], [8.319, 3.655, 22.48], [6.688, 6.841, 15.383], [3.504, 6.531, 16.404], [4.308, 1.728, 16.986], [2.412, 3.476, 14.126], [9.692, 3.652, 21.005], [3.069, 3.653, 22.475], [0.634, 0.15, 22.524], [1.693, 7.114, 18.665], [3.032, 5.399, 20.518], [6.801, 3.423, 18.526], [8.282, 5.399, 20.519], [7.654, 5.396, 18.451], [8.291, 1.915, 20.519], [0.315, 8.899, 20.706], [4.459, 9.016, 16.978], [3.159, 4.124, 16.719], [1.782, 1.904, 22.097], [8.321, 7.152, 22.47], [0.6, 5.645, 16.699], [5.88, 7.159, 22.535], [5.396, 7.214, 16.764], [10.726, 3.682, 17.343], [5.934, 2.371, 13.698], [9.368, 3.687, 18.858], [4.445, 3.656, 21.004], [7.033, 1.907, 22.102], [5.561, 8.904, 20.713], [6.926, 7.454, 18.175], [1.612, 3.816, 18.722], [9.311, 6.391, 14.81], [1.49, 8.944, 16.907], [4.174, 3.621, 18.899], [1.725, 0.157, 18.731], [0.63, 7.153, 22.53], [5.204, 3.561, 17.051], [5.885, 0.156, 22.527], [9.697, 7.15, 21.002], [5.878, 3.655, 22.534], [8.192, 8.926, 18.433], [4.45, 0.157, 21.001], [3.069, 7.152, 22.472], [7.029, 5.404, 22.105], [5.566, 1.908, 20.712], [8.043, 1.9, 18.428], [5.558, 5.407, 20.718], [2.957, 8.868, 18.393], [3.039, 8.903, 20.516], [2.924, 5.518, 18.346], [0.384, 0.102, 17.31], [8.368, 4.889, 16.654], [1.781, 8.9, 22.097], [9.542, 8.895, 16.995], [8.291, 8.903, 20.518], [2.829, 1.981, 18.412], [0.627, 3.651, 22.531], [9.702, 0.152, 21.0], [7.031, 8.904, 22.099], [4.213, 0.156, 18.907], [5.934, 0.085, 15.369], [1.777, 5.399, 22.101], [9.368, 7.053, 18.808], [3.064, 5.114, 14.952], [10.708, 1.106, 13.877], [5.736, 5.401, 17.625], [7.576, 4.406, 14.27], [9.475, 0.238, 18.849], [0.833, 2.802, 13.766], [5.28, 0.139, 17.181], [7.896, 7.126, 12.346], [1.342, 6.198, 14.273], [2.019, 1.541, 10.948], [10.296, 3.84, 14.993], [10.778, 7.398, 17.483], [9.282, 9.364, 14.019], [6.135, 0.375, 11.85], [3.551, 1.057, 11.79], [10.616, 5.56, 15.136], [7.858, 5.845, 15.273], [6.992, 0.133, 18.042], [8.512, 3.296, 15.494], [1.644, 6.43, 12.457]]}, "run_times": ["melt and quench of 2 cells with the learned potential PET-MAD, 64 runs (163 atoms): 2,956 to 6,486 s each on 4 vCPUs (AMD EPYC).", "r²SCAN relaxation, 128 runs (163 atoms): 114 to 1,093 s each on 16 vCPUs (AMD EPYC, Intel Xeon).", "HSE06 single point, 4 runs (163 atoms): 380 to 1,127 s each on 16 vCPUs (AMD EPYC, Intel Xeon)."]}